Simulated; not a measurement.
{"formula": "Y4SbAs2Te", "space_group": "P2/m", "property": "relaxed structure and formation energy", "method": {"name": "r²SCAN+rVV10", "program": "dft"}, "notes": ["A learned potential took the relaxation's first steps, and DFT finished it. No distortion of lower symmetry was looked for, except any that an order of spins or orbitals brings, so the crystal may be unstable against one.", "The values with spin–orbit coupling rest on a further run, with no atom moved. All the others leave it out.", "The hull is built from a list of measured and predicted phases of these elements, in the same method. Most of those were relaxed by a learned potential and then loosely by DFT, which in a few left the potential's cell as it was.", "In our tests the cohesive energies of 22 transition metals missed by 0.4 eV per atom on average, and a compound carries its elements' errors in proportion.", "The states at the Fermi level are averaged over about 0.1 eV.", "A label such as Y1 counts that element's sites, in the structure's order.", "The formation energy is relative to hcp Y (ferromagnetic in r²SCAN+rVV10, unlike the real metal; the moments lower that metal by about 40 meV per Y atom), rhombohedral Sb, grey As and trigonal Te.", "Our list of phases has no other structure of this formula, so none was compared."], "structure": {"cell": {"a": 7.294, "b": 4.206, "c": 7.378, "beta": 109.15}, "sites": [["Y", "2m", 0.2373, 0, 0.7255], ["Y", "2n", 0.2531, 0.5, 0.2705], ["Sb", "1a", 0, 0, 0], ["As", "1f", 0, 0.5, 0.5], ["As", "1g", 0.5, 0, 0.5], ["Te", "1e", 0.5, 0.5, 0]], "relaxed_in": "r²SCAN+rVV10", "before_relaxation": {"source": "a calculated one from the Alexandria database", "space_group": "P2/m", "cell": {"a": 7.327, "b": 4.229, "c": 7.414, "beta": 109.12}, "sites": [["Y", "2m", 0.2375, 0, 0.7255], ["Y", "2n", 0.2533, 0.5, 0.2706], ["Sb", "1a", 0, 0, 0], ["As", "1f", 0, 0.5, 0.5], ["As", "1g", 0.5, 0, 0.5], ["Te", "1e", 0.5, 0.5, 0]]}}, "values": {"formation_energy_eV_per_atom": -1.703, "energy_above_hull_meV_per_atom": 10, "cohesive_energy_eV_per_atom": 5.3, "band_gap_eV": 0.0, "states_at_fermi_level_per_eV_per_atom": 0.24, "unenhanced_sommerfeld_coefficient_mJ_per_K2_per_mol_of_atoms": 0.56, "density_g_per_cm3": 5.86, "volume_Å3_per_atom": 26.73, "magnetic_order": "none", "formation_energy_with_spin_orbit_eV_per_atom": -1.702, "band_gap_with_spin_orbit_eV": 0.0, "states_at_fermi_level_with_spin_orbit_per_eV_per_atom": 0.24, "dimensions_of_bonding": 3, "is_polar": false, "nearest_neighbours_Å": {"Y–As": 2.88, "Y–Sb": 3.07, "Y–Te": 3.1}, "neighbours": {"Y1": "3 As (2 at 2.88 and 1 at 2.92 Å), 1 Sb at 3.07 Å and 2 Te at 3.11 Å", "Y2": "3 As (1 at 2.89 and 2 at 2.92 Å), 2 Sb at 3.07 Å and 1 Te at 3.10 Å [YAs₃Te, with angles of 90, 92, 93 and 176°]", "Sb": "6 Y at 3.07 Å [octahedron, angles 85 to 95°]", "As1": "6 Y (4 at 2.88 and 2 at 2.89 Å)", "As2": "6 Y at 2.92 Å", "Te": "6 Y (2 at 3.10 and 4 at 3.11 Å)"}, "shortest_distances_of_other_pairs_Å": {"Y–Y": 3.94}, "lowest_mixture_of_other_formulas": [{"formula": "Y4As3Te", "space_group": "P6_3/mmc", "share_of_atoms": 0.6, "formation_energy_eV_per_atom": -1.823, "structure_is_by_analogy": true}, {"formula": "Y6Sb5Te", "space_group": "C2/m", "share_of_atoms": 0.3, "formation_energy_eV_per_atom": -1.47, "structure_is_from": "Alexandria"}, {"formula": "Y2AsTe", "space_group": "P6_3/mmc", "share_of_atoms": 0.1, "formation_energy_eV_per_atom": -1.787, "structure_is_by_analogy": true}], "energy_above_that_mixture_meV_per_atom": 10}, "notes_on_the_results": {"notes": ["Through its 3 As and 2 Te, Y1 shares edges with 8 Y, and corners with 9 Y (Y–As/Te–Y 92 to 180°). Through its 3 As and 1 Te, Y2 shares edges with 5 Y, and corners with 10 Y (Y–As/Te–Y 92 to 180°). That count leaves out Sb.", "No lower state came from starting with parallel spins."], "on_the_method": {"known_error": "On compounds with a large volume per atom in our tests, it missed measured formation enthalpies by 0.06 eV per atom and volumes by 1.7% on average. Its competing phases and elements may have used any of our builds. Put on one zero, their energies agreed within 0.13 meV per atom in nine of ten, but about one magnetic run in fifty ended in another state."}}, "run_times": {"relaxation_and_ground_state": ["The learned potential PET-MAD, first guess at the structure, which DFT may not use (8 atoms): 12 s on 4 vCPUs (Intel Xeon).", "r²SCAN+rVV10 single point, 2 runs (8 atoms): 12 s (144 k-points, light settings) and 13 s (48 k-points, spin-polarised) on 4 vCPUs (AMD EPYC).", "r²SCAN+rVV10 single point, 3 runs (8 atoms): from 6 s (144 k-points, spin-polarised, light settings) to 12 s (420 k-points) on 16 vCPUs (AMD EPYC), summing to 26 s.", "r²SCAN+rVV10 relaxation, 2 runs (8 atoms): 11 s (168 k-points, 5 steps) and 19 s (420 k-points, 4 steps) on 16 vCPUs (AMD EPYC).", "r²SCAN+rVV10 single point with band energies (8 atoms, 240 k-points, bands at 299 k-points): 13 s on 16 vCPUs (AMD EPYC).", "r²SCAN+rVV10 single point with density of states (8 atoms, 96 k-points, 768-point k-mesh for the density of states): 9 s on 16 vCPUs (AMD EPYC).", "r²SCAN+rVV10+SOC single point with density of states (8 atoms, 96 k-points, 768-point k-mesh for the density of states): 39 s on 16 vCPUs (AMD EPYC).", "Together these used 34 vCPU-minutes."]}}